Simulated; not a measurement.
{"formula": "Sr2NBr", "space_group": "R-3m", "property": "relaxed structure and formation energy", "method": {"name": "r²SCAN", "program": "dft", "known_error": "On compounds other than oxides and halides in our tests, it missed measured formation enthalpies by 0.06 eV per atom and volumes by 1.6% on average. Its competing phases and elements may have used any of our builds. Put on one zero, their energies agreed within 0.13 meV per atom in nine of ten, but about one magnetic run in fifty ended in another state."}, "notes": ["A learned potential took the relaxation's first steps, and DFT finished it. No distortion of lower symmetry was looked for, except any that an order of spins or orbitals brings, so the crystal may be unstable against one.", "The hull is built from a list of measured and predicted phases of these elements, in the same method. Most of those were relaxed by a learned potential and then loosely by DFT, which in a few left the potential's cell as it was.", "Our list of phases has no other structure of this formula, so none was compared.", "The gap in r²SCAN is typically 20 to 30% too narrow, by our tests."], "structure": {"cell": {"a": 3.932, "c": 21.985}, "sites": [["Sr", "6c", 0, 0, 0.2728], ["N", "3a", 0, 0, 0], ["Br", "3b", 0, 0, 0.5]], "relaxed_in": "r²SCAN", "before_relaxation": {"source": "a measured one from the Crystallography Open Database", "space_group": "R-3m", "cell": {"a": 3.932, "c": 21.838}, "sites": [["Sr", "6c", 0, 0, 0.2723], ["N", "3a", 0, 0, 0], ["Br", "3b", 0, 0, 0.5]]}}, "values": {"formation_energy_eV_per_atom": -1.519, "energy_above_hull_meV_per_atom": 0, "cohesive_energy_eV_per_atom": 3.95, "band_gap_eV": 2.28, "gap_is_direct": true, "least_direct_gap_eV": 2.28, "density_g_per_cm3": 4.55, "volume_Å3_per_atom": 24.53, "magnetic_order": "none", "dimensions_of_bonding": 3, "is_polar": false, "nearest_neighbours_Å": {"Sr–N": 2.63, "Sr–Br": 3.26}, "neighbours": {"Sr": "3 N at 2.63 Å and 3 Br at 3.26 Å [SrN₃Br₃ octahedron, angles 74 to 97°]", "N": "6 Sr at 2.63 Å", "Br": "6 Sr at 3.26 Å"}, "shortest_distances_of_other_pairs_Å": {"Sr–Sr": 3.5}, "lowest_mixture_of_other_formulas": [{"formula": "Sr4N2Br", "space_group": "R-3m", "share_of_atoms": 0.656, "formation_energy_eV_per_atom": -1.157, "structure_is_from": "Alexandria"}, {"formula": "SrBr2", "space_group": "Pnma", "share_of_atoms": 0.188, "formation_energy_eV_per_atom": -2.42, "structure_is_from": "the Materials Project"}, {"formula": "Sr2N2Br", "space_group": "C2/c", "share_of_atoms": 0.156, "formation_energy_eV_per_atom": -1.261, "structure_is_from": "Alexandria"}], "energy_above_that_mixture_meV_per_atom": -109}, "measured": ["Measured at an unlisted temperature: a = 3.932 Å and c = 21.838 Å (Journal of Solid State Chemistry 179, 130, 2006; COD 1528372). The relaxed volume is 0.7% larger. In the measured cell, the relaxed fractional coordinates put every atom within 0.02 Å of its measured place.", "Measured: volume 24.37 Å³/atom (diffraction)."], "notes_on_the_results": {"notes": ["Through its 3 N and 3 Br, Sr shares edges with 12 Sr, and corners with 6 Sr (Sr–N/Br–Sr 180°).", "The formation energy is relative to fcc Sr (ferromagnetic in r²SCAN, unlike the real metal; the moments lower that metal by about 8 meV per Sr atom), N₂ molecules and solid Br₂.", "The relaxed crystal is itself among the listed phases, one from the Materials Project, and the Materials Project or the COD lists a sample in its space group.", "No moments survive from a start with parallel spins.", "The band gap is direct, at the zone-boundary point k = (0, 0.5, 1). Here k is in the reciprocal axes of the conventional cell."]}, "run_times": {"relaxation_and_ground_state": ["r²SCAN single point, 2 runs (4 atoms): 3 s (108 k-points, spin-polarised) and 7 s (400 k-points) on 4 vCPUs (AMD EPYC).", "r²SCAN relaxation (4 atoms, 108 k-points, 5 steps): 4 s on 4 vCPUs (AMD EPYC).", "r²SCAN single point with band energies, 3 runs (4 atoms, 108 k-points): from 4 s (bands at 19 k-points) to 5 s (bands at 37 k-points) on 4 vCPUs (AMD EPYC), summing to 14 s.", "Together these used 1.9 vCPU-minutes."]}}